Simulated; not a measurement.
{"series": "Wet etching of Zr(OH)₃–OSi(OH)₃, with 3 further water molecules", "what_changes": "the etchant", "about": "These values are gathered from the members' own records, and the series may have further members that aren't given here. A pair of members is compared in the methods that have both. The methods disagree on it if two put it in opposite orders, each by more than any stated margin, and it's otherwise too close to tell if one is within that margin. Signs are counted likewise. A percentage is null where the mean size is within the margin. Agreement between methods doesn't show that they're right.", "quantities": [{"quantity": "the free-energy barrier at 25 °C, in kJ/mol, as the largest rise from the separate reactants, their complex or an intermediate", "methods_and_checks": ["Each cluster is a free molecule, whose name gives the bond that breaks after a dash, or as atoms 1 and 2 of its SMILES, and one step's rate isn't a film's etch rate. The functionals' values are def2-TZVPD single points by PySCF 2.15.1, in SMD water unless another continuum is named, on B3LYP-D4's structures, which a learned potential proposed, and with B3LYP-D4's vibrations. Any CCSD(T) is Psi4 1.11's DLPNO, with MP2's correction to the basis limit and ωB97M-V's solvation. The separate reactants are the cluster alone, and the etchant with its waters, each at 1 mol/L but for water, which is pure. Every method's barrier is along the path whose top is the lowest found by ωB97M-V, though it may start from a minimum beside that path, and every method's highest free energy is on that same path, which needn't be the lowest by the other methods. These calculations missed their check against measurements. ωB97M-V's barriers are 13 kJ/mol (17%) off on average for molecules in water, and order 49 of 53 clearly different pairs rightly, but its differences are about as far off as the measured ones are large. Against films' etch rates it's 27 kJ/mol (30%) off for Si, Ge and their compounds, and 44 (54%) too low for metals' oxides. It orders only 24 of 35 clear pairs of films rightly, and wrongly makes nitride faster than silica in dilute HF, and Ge slower than Si in H₂O₂.", "A metal starts with at most four neighbours here, fewer than it has in many solids, and so may react far more easily than its film. Its levels include its uptake of water, which is taken to be fast, so they aren't like for like with a nonmetal's. It can take up only the case's own few waters, which it shares with any second metal, so it may still have too few.", {"for": ["OH⁻", "H₃O⁺ (hydrolysis)"], "about": "Water's own path also runs in such a bath, so a barrier above water's doesn't mean that this etchant slows the step."}, {"for": ["HF with H₃O⁺", "HCl"], "about": "The etchant's parts start together, and the cost of bringing them together from a dilute bath is left out."}], "members": [{"member": "water", "note": "Hydrolysis.", "ωB97M-V": 54.6, "r²SCAN-D4": 46.4, "LC-ωPBE-D3(BJ)": 49.9}, {"member": "OH⁻", "note": "Hydrolysis.", "ωB97M-V": 47.9, "PBE0-D3(BJ)": 39.0, "r²SCAN-D4": 39.2, "LC-ωPBE-D3(BJ)": 46.7, "ωB97M-V in C-PCM": 54.9}, {"member": "H₃O⁺ (hydrolysis)", "note": "Hydrolysis.", "ωB97M-V": 63.7, "PBE0-D3(BJ)": 53.7, "r²SCAN-D4": 57.0, "LC-ωPBE-D3(BJ)": 59.8, "ωB97M-V in C-PCM": 85.6}, {"member": "HF", "note": "Binding first.", "ωB97M-V": 56.2, "PBE0-D3(BJ)": 48.7, "r²SCAN-D4": 49.5, "LC-ωPBE-D3(BJ)": 53.7, "ωB97M-V in C-PCM": 74.9}, {"member": "F⁻", "note": "Binding first.", "ωB97M-V": 50.7, "PBE0-D3(BJ)": 42.5, "r²SCAN-D4": 44.2, "LC-ωPBE-D3(BJ)": 49.1, "ωB97M-V in C-PCM": 55.4}, {"member": "HF₂⁻", "note": "Binding first.", "ωB97M-V": 54.8, "PBE0-D3(BJ)": 47.0, "r²SCAN-D4": 48.4, "LC-ωPBE-D3(BJ)": 52.5, "ωB97M-V in C-PCM": 64.2}, {"member": "HF with H₃O⁺", "note": "Binding first. Its zero leaves out the coming together of HF and H₃O⁺ from a dilute bath, whose free energy is +21 kJ/mol by ωB97M-V at 1 mol/L, from three waters round each.", "ωB97M-V": 56.2, "PBE0-D3(BJ)": 59.1, "r²SCAN-D4": 52.5, "LC-ωPBE-D3(BJ)": 58.6, "ωB97M-V in C-PCM": 64.5}, {"member": "H₃PO₄", "note": "Binding first.", "ωB97M-V": 47.5, "PBE0-D3(BJ)": 55.0, "r²SCAN-D4": 49.1, "LC-ωPBE-D3(BJ)": 52.4, "ωB97M-V in C-PCM": 56.4}, {"member": "HCl", "note": "Binding first. Its zero leaves out the coming together of Cl⁻ and H₃O⁺ from a dilute bath, whose free energy is +22 kJ/mol by ωB97M-V at 1 mol/L, from three waters round each. Its record lists a doubt.", "ωB97M-V": 70.4, "PBE0-D3(BJ)": 60.2, "r²SCAN-D4": 62.5, "LC-ωPBE-D3(BJ)": 67.6, "ωB97M-V in C-PCM": 83.9}, {"member": "H₂O₂, keeping its O–O bond", "note": "Binding first.", "ωB97M-V": 56.9, "PBE0-D3(BJ)": 46.5, "r²SCAN-D4": 48.1, "LC-ωPBE-D3(BJ)": 54.9, "ωB97M-V in C-PCM": 65.4}]}, {"quantity": "the path's highest free energy above the separate reactants at 25 °C, in kJ/mol", "methods_and_checks": ["Each cluster is a free molecule, whose name gives the bond that breaks after a dash, or as atoms 1 and 2 of its SMILES, and one step's rate isn't a film's etch rate. The functionals' values are def2-TZVPD single points by PySCF 2.15.1, in SMD water unless another continuum is named, on B3LYP-D4's structures, which a learned potential proposed, and with B3LYP-D4's vibrations. Any CCSD(T) is Psi4 1.11's DLPNO, with MP2's correction to the basis limit and ωB97M-V's solvation. The separate reactants are the cluster alone, and the etchant with its waters, each at 1 mol/L but for water, which is pure. Every method's barrier is along the path whose top is the lowest found by ωB97M-V, though it may start from a minimum beside that path, and every method's highest free energy is on that same path, which needn't be the lowest by the other methods. These calculations missed their check against measurements. ωB97M-V's barriers are 13 kJ/mol (17%) off on average for molecules in water, and order 49 of 53 clearly different pairs rightly, but its differences are about as far off as the measured ones are large. Against films' etch rates it's 27 kJ/mol (30%) off for Si, Ge and their compounds, and 44 (54%) too low for metals' oxides. It orders only 24 of 35 clear pairs of films rightly, and wrongly makes nitride faster than silica in dilute HF, and Ge slower than Si in H₂O₂.", "A metal starts with at most four neighbours here, fewer than it has in many solids, and so may react far more easily than its film. Its levels include its uptake of water, which is taken to be fast, so they aren't like for like with a nonmetal's. It can take up only the case's own few waters, which it shares with any second metal, so it may still have too few.", {"for": ["OH⁻", "H₃O⁺ (hydrolysis)"], "about": "Water's own path also runs in such a bath, so a barrier above water's doesn't mean that this etchant slows the step."}, {"for": ["HF with H₃O⁺", "HCl"], "about": "The etchant's parts start together, and the cost of bringing them together from a dilute bath is left out."}], "members": [{"member": "water", "ωB97M-V": 16.1, "PBE0-D3(BJ)": 17.8, "r²SCAN-D4": 5.6, "LC-ωPBE-D3(BJ)": 18.6, "ωB97M-V in C-PCM": 5.7}, {"member": "OH⁻", "ωB97M-V": -29.5, "PBE0-D3(BJ)": -22.8, "r²SCAN-D4": -37.5, "LC-ωPBE-D3(BJ)": -20.8, "ωB97M-V in C-PCM": -55.1}, {"member": "H₃O⁺ (hydrolysis)", "ωB97M-V": 3.4, "PBE0-D3(BJ)": 7.9, "r²SCAN-D4": 1.1, "LC-ωPBE-D3(BJ)": 7.6, "ωB97M-V in C-PCM": 3.3}, {"member": "HF", "ωB97M-V": -13.6, "PBE0-D3(BJ)": 4.0, "r²SCAN-D4": -15.1, "LC-ωPBE-D3(BJ)": -5.1, "ωB97M-V in C-PCM": -31.6}, {"member": "F⁻", "ωB97M-V": -9.5, "PBE0-D3(BJ)": 8.4, "r²SCAN-D4": -15.1, "LC-ωPBE-D3(BJ)": 4.2, "ωB97M-V in C-PCM": -40.3}, {"member": "HF₂⁻", "ωB97M-V": -12.0, "PBE0-D3(BJ)": -0.3, "r²SCAN-D4": -24.6, "LC-ωPBE-D3(BJ)": -3.1, "ωB97M-V in C-PCM": -36.0}, {"member": "HF with H₃O⁺", "ωB97M-V": -51.2, "PBE0-D3(BJ)": -29.0, "r²SCAN-D4": -44.5, "LC-ωPBE-D3(BJ)": -40.0, "ωB97M-V in C-PCM": -61.6}, {"member": "H₃PO₄", "ωB97M-V": -25.1, "PBE0-D3(BJ)": -21.4, "r²SCAN-D4": -33.9, "LC-ωPBE-D3(BJ)": -25.2, "ωB97M-V in C-PCM": -26.5}, {"member": "HCl", "ωB97M-V": -9.9, "PBE0-D3(BJ)": -3.8, "r²SCAN-D4": -9.3, "LC-ωPBE-D3(BJ)": -6.1, "ωB97M-V in C-PCM": -25.4}, {"member": "H₂O₂, keeping its O–O bond", "ωB97M-V": -0.3, "PBE0-D3(BJ)": -0.2, "r²SCAN-D4": -15.9, "LC-ωPBE-D3(BJ)": 6.4, "ωB97M-V in C-PCM": -12.2}], "agreement": {"margin": 4.0, "all methods": {"on_each_member's_sign": {"agree": 4, "disagree": 2, "too_close_to_tell": 4}, "on_each_pair's_order": {"agree": 26, "disagree": 11, "too_close_to_tell": 8}}, "PBE0-D3(BJ) against ωB97M-V": {"on_each_member's_sign": {"agree": 4, "disagree": 1, "too_close_to_tell": 5}, "on_each_pair's_order": {"agree": 32, "disagree": 2, "too_close_to_tell": 11}, "mean_difference": 9.22, "mean_absolute_difference_as_percent_of_the_mean_size": 54.0, "mean_absolute_difference_in_changes_between_members_as_percent_of_their_mean_size": 41.5}, "r²SCAN-D4 against ωB97M-V": {"on_each_member's_sign": {"agree": 8, "disagree": 0, "too_close_to_tell": 2}, "on_each_pair's_order": {"agree": 34, "disagree": 1, "too_close_to_tell": 10}, "mean_difference": -5.76, "mean_absolute_difference_as_percent_of_the_mean_size": 42.3, "mean_absolute_difference_in_changes_between_members_as_percent_of_their_mean_size": 36.9}, "LC-ωPBE-D3(BJ) against ωB97M-V": {"on_each_member's_sign": {"agree": 6, "disagree": 1, "too_close_to_tell": 3}, "on_each_pair's_order": {"agree": 36, "disagree": 1, "too_close_to_tell": 8}, "mean_difference": 6.81, "mean_absolute_difference_as_percent_of_the_mean_size": 40.0, "mean_absolute_difference_in_changes_between_members_as_percent_of_their_mean_size": 23.2}, "ωB97M-V in C-PCM against ωB97M-V": {"on_each_member's_sign": {"agree": 8, "disagree": 0, "too_close_to_tell": 2}, "on_each_pair's_order": {"agree": 33, "disagree": 4, "too_close_to_tell": 8}, "mean_difference": -14.8, "mean_absolute_difference_as_percent_of_the_mean_size": 86.8, "mean_absolute_difference_in_changes_between_members_as_percent_of_their_mean_size": 55.4}}}, {"quantity": "the free energy of the whole reaction with the neutral reagent, between separate molecules with no explicit water at 25 °C, in kJ/mol", "methods_and_checks": ["Each cluster is a free molecule, whose name gives the bond that breaks after a dash, or as atoms 1 and 2 of its SMILES, and one step's rate isn't a film's etch rate. The functionals' values are def2-TZVPD single points by PySCF 2.15.1, in SMD water unless another continuum is named, on B3LYP-D4's structures, which a learned potential proposed, and with B3LYP-D4's vibrations. Any CCSD(T) is Psi4 1.11's DLPNO, with MP2's correction to the basis limit and ωB97M-V's solvation. The separate reactants are the cluster alone, and the etchant with its waters, each at 1 mol/L but for water, which is pure.", "Against eight measured equilibria, ωB97M-V's net reactions are 28 kJ/mol (109%) too favourable for the four in which HF replaces a borate's OH, and 6 (47%) off on average for the rest.", {"for": ["HF"], "about": "Against the NBS tables (Wagman et al., J. Phys. Chem. Ref. Data 11, Suppl. 2, 1982), ωB97M-V in SMD hydrates a lone HF 14 kJ/mol (43%) too weakly, and a water 4 kJ/mol (16%) too strongly, which by itself makes the side with HF too high."}], "members": [{"member": "water", "ωB97M-V": 12.7, "PBE0-D3(BJ)": 13.3, "r²SCAN-D4": 11.0, "LC-ωPBE-D3(BJ)": 14.9, "CCSD(T)": 15.8, "ωB97M-V in C-PCM": 12.4}, {"member": "HF", "ωB97M-V": -42.5, "PBE0-D3(BJ)": -40.9, "r²SCAN-D4": -46.2, "LC-ωPBE-D3(BJ)": -43.2, "CCSD(T)": -38.0, "ωB97M-V in C-PCM": -37.5}, {"member": "H₃PO₄", "ωB97M-V": -10.5, "PBE0-D3(BJ)": -12.5, "r²SCAN-D4": -11.8, "LC-ωPBE-D3(BJ)": -12.2, "CCSD(T)": -11.3, "ωB97M-V in C-PCM": 2.7}, {"member": "HCl", "ωB97M-V": -28.1, "PBE0-D3(BJ)": -32.3, "r²SCAN-D4": -32.3, "LC-ωPBE-D3(BJ)": -24.3, "CCSD(T)": -29.2, "ωB97M-V in C-PCM": -26.6}, {"member": "H₂O₂, keeping its O–O bond", "ωB97M-V": 10.5, "PBE0-D3(BJ)": 12.4, "r²SCAN-D4": 2.1, "LC-ωPBE-D3(BJ)": 16.0, "CCSD(T)": 6.8, "ωB97M-V in C-PCM": 9.0}], "agreement": {"margin": 4.0, "all methods": {"on_each_member's_sign": {"agree": 3, "disagree": 0, "too_close_to_tell": 2}, "on_each_pair's_order": {"agree": 9, "disagree": 0, "too_close_to_tell": 1}}, "PBE0-D3(BJ) against ωB97M-V": {"on_each_member's_sign": {"agree": 5, "disagree": 0}, "on_each_pair's_order": {"agree": 9, "disagree": 0, "too_close_to_tell": 1}, "mean_difference": -0.42, "mean_absolute_difference_as_percent_of_the_mean_size": 9.9, "mean_absolute_difference_in_changes_between_members_as_percent_of_their_mean_size": 10.6}, "r²SCAN-D4 against ωB97M-V": {"on_each_member's_sign": {"agree": 4, "disagree": 0, "too_close_to_tell": 1}, "on_each_pair's_order": {"agree": 9, "disagree": 0, "too_close_to_tell": 1}, "mean_difference": -3.86, "mean_absolute_difference_as_percent_of_the_mean_size": 18.5, "mean_absolute_difference_in_changes_between_members_as_percent_of_their_mean_size": 11.2}, "LC-ωPBE-D3(BJ) against ωB97M-V": {"on_each_member's_sign": {"agree": 5, "disagree": 0}, "on_each_pair's_order": {"agree": 9, "disagree": 0, "too_close_to_tell": 1}, "mean_difference": 1.82, "mean_absolute_difference_as_percent_of_the_mean_size": 13.3, "mean_absolute_difference_in_changes_between_members_as_percent_of_their_mean_size": 12.7}, "CCSD(T) against ωB97M-V": {"on_each_member's_sign": {"agree": 5, "disagree": 0}, "on_each_pair's_order": {"agree": 9, "disagree": 0, "too_close_to_tell": 1}, "mean_difference": 0.4, "mean_absolute_difference_as_percent_of_the_mean_size": 12.7, "mean_absolute_difference_in_changes_between_members_as_percent_of_their_mean_size": 13.8}, "ωB97M-V in C-PCM against ωB97M-V": {"on_each_member's_sign": {"agree": 4, "disagree": 0, "too_close_to_tell": 1}, "on_each_pair's_order": {"agree": 9, "disagree": 0, "too_close_to_tell": 1}, "mean_difference": 3.58, "mean_absolute_difference_as_percent_of_the_mean_size": 20.6, "mean_absolute_difference_in_changes_between_members_as_percent_of_their_mean_size": 23.3}}}]}